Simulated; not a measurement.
{"formula": "SrCuSF", "space_group": "P4/nmm", "property": "point defect", "of": {"defect": "interstitial H"}, "method": {"name": "r²SCAN supercell at one k-point, searched from several starting structures in PBEsol, corrected for its size, and set against HSE06's band edges", "program": "VASP 6.6.1, with our DFT code for the band edges and the permittivity, and pydefect 0.10.1 for the correction", "known_error": "Hydrogen's levels were 0.07 eV from measured ones on average in eight semiconductors; formation energies were 0.5 eV off for Schottky and Frenkel pairs, nearly all in halides, and a like calculation of neutral oxygen vacancies was 0.8 eV off."}, "notes": ["Charges from +1 to −1 were calculated, in a supercell of 64 atoms whose images lie 11.1 Å apart. There, at one mean-value k-point, away from Γ, VASP relaxed eleven defect structures with PBEsol, and then, with r²SCAN, the best at each charge that the defect held. A relaxation stops, often at its first step in the second functional, once it is predicted to gain under 4 meV more in the first or 8 meV in the second, and that gain is counted. One that runs out of steps may have up to 50 meV left. The size correction (after Kumagai and Oba) uses a static permittivity of 10.9 to 13.3 by axis.", "H₂ is taken as no richer than at 1000 K and 1 bar, and all else is at 0 K. Steam and hydrogen's other gaseous compounds are counted only as solids at 0 K, so in a crystal that hydrogen reduces easily the true formation energy is higher.", "The remaining notes are on the crystal's structure and ground state.", "r²SCAN puts Cu's and Ag's filled d levels too high, so such a compound's gap is typically 0.6 to 1.1 eV too narrow, and can close."], "caution": "Some of these results are doubtful; see the notes after them.", "structure": {"origin_choice": 2, "cell": {"a": 3.935, "c": 8.664}, "sites": [["Sr", "2c", 0.25, 0.25, 0.3308], ["Cu", "2a", 0.75, 0.25, 0], ["S", "2c", 0.25, 0.25, 0.8396], ["F", "2b", 0.75, 0.25, 0.5]], "relaxed_in": "r²SCAN", "starting_structure": "a calculated one from the Materials Project"}, "values": {"host_band_gap_eV": 2.87, "stable_charges": [1, 0, -1], "transition_levels": [{"charges": "+1/0", "above_valence_band_eV": 1.33, "below_conduction_band_eV": 1.54}, {"charges": "0/-1", "above_valence_band_eV": 1.55, "below_conduction_band_eV": 1.32}], "formation_energy_with_fermi_level_at_valence_band_top_eV": {"+1": 1.08, "0": 2.41, "-1": 3.96}, "formation_energy_with_fermi_level_in_mid_gap_eV": 2.41, "growth_for_these_energies": {"favours_the_defect": "most", "chemical_potentials_from_elements_at_0_K_eV": {"H": -0.71}, "in_equilibrium_with": ["H₂ gas at 1000 K and 1 bar"]}, "unpaired_electrons": {"+1": 0, "0": 1, "-1": 0}}, "ground_state": {"method": "r²SCAN", "program": "our DFT code", "energy_above_hull_meV_per_atom": 0, "magnetic_order": "none"}, "notes_on_the_results": {"notes": ["Aligned by the mean electrostatic potential, HSE06's valence-band top lies 0.71 eV below r²SCAN's, and its conduction-band bottom 0.10 eV above r²SCAN's, whose gap is 2.06 eV with the supercell's settings. Unless it is said below, a deep level stays put while those edges move, so its depth changes by that edge's shift.", "At a charge of +1, it has 1 S at 1.38 Å. At a charge of 0, with one unpaired electron and 79% of the atoms' spin on two Cu, one H and two S, it has 2 Cu at 1.66 Å and 1 Sr at 2.33 Å. At a charge of −1, it has 2 Cu at 1.62 Å and 1 Sr at 2.31 Å.", "At a charge of +1 the defect can capture an electron from the conduction-band bottom, which frees 1.54 eV. Its luminescence isn't settled, since with the atoms held the charge of 0 didn't stay on the defect, so these numbers are only for information. The atoms then rearrange, by 7.2 amu^½ Å in mass-weighted distance, and give 1.86 eV to phonons, which is more than that, so it gives off no light. Of that relaxation, 0.21 eV is the correction for the cell's size, mostly for the ions' polarisation beyond it. The motion and its forces are only those within the cell. An atom moves by 1.5 Å or more, so that distance is too long if a like site lies nearer. By the forces that set off that motion, the phonons' mean energy is 32 meV, and so the Huang–Rhys factor is 58. The two states' parabolas cross 0.01 eV up, which is the classical barrier to capture without light. Any error in HSE06's gap passes into these energies.", "The charge 0 is stable by only 0.11 eV, which is within this method's error, so it may not be stable at all. Only its likeliest places were calculated, so a lower one may have been missed. Only the nearest neighbours are listed, so longer bonds may be left out. HSE06 often makes so wide a gap too narrow, by a few tenths of an eV or, in the widest, by over 2 eV, so levels may lie further from one edge or both than is given, and one just inside the true gap may be missed. The edges' error also passes into the formation energies of charged states, and of those with a shallow or localised carrier."]}, "run_times": {"this_property": ["Our DFT code, r²SCAN single point (8 atoms, 64 k-points): 7 s on 4 vCPUs (AMD EPYC).", "Our DFT code, HSE06 single point (8 atoms, 64 k-points): 14 s on 16 vCPUs (AMD EPYC).", "Our DFT code, r²SCAN single point with band energies (8 atoms, 128 k-points, bands at 4 k-points): 9 s on 4 vCPUs (AMD EPYC).", "Our DFT code, r²SCAN DFPT Γ-point phonons, permittivity and Born charges with their ground state (8 atoms, 100 k-points, further k-points of its own for the field's response): 30 s on 16 vCPUs (AMD EPYC).", "pydefect, finite-size charge corrections, 12 runs: 2 to 3 s each on 4 vCPUs, summing to 25 s.", "Its runs, timed or not, include those on the perfect crystal, and any on an element, but not those behind its hull of competing phases."]}}